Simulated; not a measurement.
{"formula": "Na4Cr3NpS8", "space_group": "R-3m", "property": "band gap", "method": {"name": "HSE06, without phonons or spin–orbit coupling", "program": "dft", "known_error": "We have no test on such magnets, and in our tests on four magnetic dioxides of actinides HSE06 missed the measured gap by 0.3 eV on average."}, "notes": ["HSE06 can open a false gap in a magnetic chalcogenide, pnictide or intermetallic compound of V, Cr, Fe, Co or Ni that is really a metal, or make a real gap far too wide: in one of our tests three times the measured one.", "Spin–orbit coupling, which is left out, splits a partly filled f shell, and may change this gap markedly.", "The remaining notes are on the crystal's structure and ground state.", "A partly filled 5f shell has several states in r²SCAN, and a calculation can end in one that is up to 0.1 eV per atom above the lowest, with another gap and another ranking of the magnetic orders.", "The ground state's moments on neptunium are the spins alone, without the orbital moments that spin–orbit coupling brings. The real moments on neptunium, and their order, may be quite different, or they may vanish.", "r²SCAN puts the filled 5f levels of neptunium too high and the empty ones too low, so the real gap may be much wider than r²SCAN's.", "r²SCAN can choose the wrong magnetic order, or give one to a crystal that really has none."], "caution": "Some of these results are doubtful; see the notes after them.", "structure": {"cell": {"a": 7.374, "c": 19.755}, "sites": [["Na", "3a", 0, 0, 0], ["Na", "9e", 0.5, 0, 0], ["Cr", "9d", 0.5, 0, 0.5], ["Np", "3b", 0, 0, 0.5], ["S", "6c", 0, 0, 0.2311], ["S", "18h", 0.1546, 0.8454, 0.0945]], "relaxed_in": "r²SCAN", "starting_structure": "a calculated one from the Alexandria database"}, "values": {"band_gap_eV": 1.14, "gap_type": null, "least_direct_gap_eV": null, "band_gap_with_spin_orbit_eV": null}, "ground_state": {"method": "r²SCAN", "program": "dft", "energy_above_hull_meV_per_atom": 55, "band_gap_eV": 0.31, "band_gap_with_spin_orbit_eV": 0.22, "magnetic_order": "antiferromagnetic", "kind_of_order_is_decided_in_this_method": false}, "notes_on_the_results": {"notes": ["Whether the gap is direct is left open, since the calculated cell, of 32 atoms, is nearly 8 copies of a smaller one, whose bands it folds together.", "HSE06's state is the lower of two that were found with the d or f orbitals filled differently, by 20 meV per atom.", "HSE06 with spin–orbit coupling isn't set up here for magnets. The change that the coupling makes in r²SCAN would leave a gap of 1.05 eV, but what it does to this partly filled shell there needn't hold in HSE06.", "The remaining notes are on the crystal's structure and ground state.", "The magnetic order is undecided, since the lowest states are too close to rank with confidence.", "The gap depends on the order: in r²SCAN and on the same k-points, another state, with a net moment of 13.0 μB per formula unit, has no gap.", "The ground state's band edges weren't searched for again with spin–orbit coupling, so its gap with that may be too wide.", "A run with spin–orbit coupling can settle in several states, so it was started both afresh and from the saved density of a run without the coupling. The start from the density gives the values with the coupling, since it ended 140 meV per Np atom below the fresh start, which had a gap of 0.23 eV. These starts can't rule out a still lower state. Each run that read the density was on the DFT code, and its time includes a repeat of the run that saved it."]}, "run_times": {"this_property": ["HSE06 single point with band energies, 2 runs (32 atoms, 16 k-points, bands at 3 k-points, spin-polarised): 5.2 to 5.8 min each on 32 vCPUs (Intel Xeon).", "PBEsol+U single point, 2 runs (32 atoms, 4 k-points, spin-polarised): 10 to 22 s each on 4 vCPUs (AMD EPYC).", "PBEsol+U search for the lowest filling of the orbitals (32 atoms, 4 k-points, spin-polarised, light settings): 37 s on 4 vCPUs (AMD EPYC).", "Together these used 5.9 vCPU-hours."]}}